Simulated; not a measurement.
{"formula": "LaPtZn2Si", "space_group": "Imm2", "property": "Bader charges", "method": {"name": "r²SCAN, with Bader's analysis of the density", "program": "our DFT code", "known_error": "In our tests on over 100 crystals, our DFT code's and VASP's mean charges of an element differed by 0.01 e in the median, and by about 0.3 e at most, in perchlorates, where our DFT code's match a calculation with all the electrons."}, "notes": ["Sites are numbered by element in the order of the structure's list, and are given only where an element's atoms differ by 0.05 e or more.", "A Bader charge is not an oxidation state: in a salt it's usually smaller, and in an alloy it also counts how the atoms share the space.", "Our own script averages the atoms' charges, and gives any maximum of the density on a bond between two like atoms of a non-metal or metalloid to those atoms.", "Electrons between the atoms, as in an electride, count as an atom's unless the density has a maximum there.", "The values leave out spin–orbit coupling."], "structure": {"cell": {"a": 4.284, "b": 4.282, "c": 10.229}, "sites": [["La", "2a", 0, 0, 0], ["Pt", "2b", 0, 0.5, 0.2381], ["Zn", "2a", 0, 0, 0.3823], ["Zn", "2b", 0, 0.5, 0.7497], ["Si", "2a", 0, 0, 0.6238]], "relaxed_in": "r²SCAN", "starting_structure": "a calculated one from the Alexandria database"}, "values": {"mean_charges_e": {"La": 1.58, "Pt": -1.43, "Zn": -0.02, "Si": -0.1}, "charges_of_unlike_sites_e": {"Zn1": -0.08, "Zn2": 0.03}, "mean_basin_volumes_Å3": {"La": 21.4, "Pt": 24.3, "Zn": 15.4, "Si": 17.2}}, "ground_state": {"method": "r²SCAN", "program": "our DFT code", "energy_above_hull_meV_per_atom": 73, "magnetic_order": "none"}, "run_times": {"this_property": ["Our DFT code, r²SCAN single point with Bader charges (5 atoms, 960 k-points): 32 s on 4 vCPUs (AMD EPYC)."]}}